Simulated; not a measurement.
{"fragment": "H", "formula": "H", "covered_by": "H*, 24 in the cell, or 15.4 a nm²", "face": "CoSi(100)", "about": "Part of a network of reactions for the thermal atomic layer deposition of CoSi on itself. The slab was cut from the crystal at rev-vdW-DF2's lattice (a = 4.419 Å), and is 7.5 Å thick, with its lowest 50% of atoms held and Co and Si outermost. In rev-vdW-DF2 it had the lowest surface energy, by only 1 to 3%, of 29 endings of 6 low-index faces that aren't polar, each in its smallest cell, at chemical potentials midway between those of the film's equilibria with its two neighbouring solids. In rev-vdW-DF2's tests of this slab with Cl, CO and an adatom, a finer k-mesh than the energies' moved an energy of adsorption by up to 0.008 eV (0.5%), a wider cell (where the site was the same) by 0.005 eV (0.3%), and more held layers by 0.01 eV (0.7%), where the percentages are of those energies' mean size. The clean slab has no moment in rev-vdW-DF2, but r²SCAN+rVV10 has a magnetic state that is 20 meV an atom lower, which isn't used.", "method": "Plane-wave PAW DFT in our DFT code. rev-vdW-DF2 made the structures and vibrations, from starts that learned potentials proposed, and r²SCAN+rVV10, optB88-vdW and RPBE are single points on those structures. optB88-vdW is close kin to rev-vdW-DF2, so their agreement shows little. RPBE has no dispersion, so it binds large fragments too weakly, to the slab and to each other. A star marks what is adsorbed. Energies are electronic, with no zero-point energy unless they say so. PET-MAD ran with D3 dispersion. The slab is Co64Si64, with its lowest 64 atoms held, in a cell of 1.56 nm² by 22.5 Å, with a dipole correction. Its k-mesh is 2×2 shifted for structures and 2×2 shifted for energies, which are extrapolated from a Gaussian smearing of 0.2 eV. Each energy had a search for lower electronic states. rev-vdW-DF2's also tested for a magnet, and the other methods have spin only where it found one. In a bond or a structure the slab's atoms are marked (s) and the layer's (l), and z is from the slab's highest atom under the layer alone. Atoms count as bonded within 1.22 times the sum of their covalent radii plus 0.1 Å, and hollows of different stacking aren't told apart. Wavenumbers are with the slab held still, so by the reduced mass the stretch of a bond to one of its atoms is too low, by up to about half where that atom is much the lighter. The layer is held still too, so the stretch of a heavy atom's bond to one of its light atoms can be several times too low. The layer's copies are spectators, and whatever the equation names is added to them. Every structure has that same count, which stay whole on the slab but are arranged anew, and its energy is taken against the layer alone, as its own search arranged it, which needn't be the lowest way. What is added can squeeze the spectators into the rest of a small cell, which can cost more than on a wide face at this coverage. Only a metal atom that is added, bare or in a complex, may bond to spectators, and not if one of its ligands is their like. Any other bond to one counts as another species, and so as another step. Whether such a layer would form, or last at a process's temperature, isn't tested here.", "the_layer_alone_in_rev-vdW-DF2": {"copies_by_their_bonds": {"H to 1 Co and 1 Si": 24}}, "known_errors": ["Against 9 binding energies of H, O and small molecules on Ru, Rh and Ir, derived from measurements, the mean absolute error was 0.33 eV (29% of the mean size) in rev-vdW-DF2, 0.49 (43%) in r²SCAN+rVV10, 0.33 (29%) in optB88-vdW and 0.29 (25%) in RPBE. In rev-vdW-DF2, all of them were too strong. RPBE's error is mostly that of NH₃ and two alkanes, which it binds too weakly or not at all. In rev-vdW-DF2, 7 differences between them of over 0.2 eV (0.61 on average) were 25% off, and 100% had the right sign. So rev-vdW-DF2 missed our pass mark (0.2 eV and 25%, with differences under 50% off and 85% right in sign). Trends between faces are barely tested. No measured case had a halogen, a precursor or a large ligand, or was on Mo or a compound.", "That check is of clean faces. Among spectators only two values were checked, water's binding among O on Ru and CO's barrier to burning among O on Rh (with 0.44 of a layer, against the measured 0.5), and the mean absolute error was 0.18 eV (20% of the mean size) in rev-vdW-DF2, 0.33 (37%) in r²SCAN+rVV10, 0.18 (21%) in optB88-vdW and 0.27 (30%) in RPBE. These are too few for a pass.", "A lower arrangement may exist. A fragment that is no step's reactant has seldom had such a start.", "Of 161 random states and tops on covered faces, a search twice as long from another seed found one lower by over 0.1 eV for 29 (18%), by 1.12 eV at most, and only a higher one for 25. It found one for 1 of the 2 that had none.", "In 14 random cases with no spin in the narrower cells, VASP's r²SCAN+rVV10 gave the saddles' heights over their two ends within 0.008 eV of this program's on average (1.0% of their mean size), and 0.04 eV at worst."], "search": "The learned potential PET-MAD relaxed 72 starts, and then 32 changes to the lowest. Some were set aside, as it bonded to a spectator (14 starts); two spectators came within bonding distance (8 starts); a spectator rose out of contact with the slab (8 starts). Another learned potential relaxed the lowest again. DFT relaxed 4 of the proposed structures.", "reaction": "0.5 H2(g) → H*", "its_energy_eV": {"covered": {"rev-vdW-DF2": -0.04, "r²SCAN+rVV10": -0.18, "optB88-vdW": 0.01, "RPBE": 0.14, "range": "0.32 eV, of values near zero (0.19 eV without RPBE)", "signs": "differ, but only by RPBE's"}, "clean": {"rev-vdW-DF2": -0.22, "r²SCAN+rVV10": -0.29, "optB88-vdW": -0.19, "RPBE": -0.12}}, "rise_from_the_clean_face_eV": {"rev-vdW-DF2": 0.18, "r²SCAN+rVV10": 0.11, "optB88-vdW": 0.21, "RPBE": 0.26, "range": "0.15 eV, 79% of their mean size (0.10 eV without RPBE)", "signs": "agree"}, "in_rev-vdW-DF2": {"bonded": "H to 1 Co and 1 Si", "bonded_on_the_clean_face": "H to 1 Co and 1 Si", "bonds_to_the_slab_Å": {"H1–Co(s)": [1.55], "H1–Si(s)": [1.82]}, "bader_charge_e": -0.29, "work_function_eV": {"the_layer_alone": 4.58, "with_it": 4.59}, "wavenumbers_cm-1": "663 744 1678", "to_the_nearest_spectators_Å": ["H1–H(l) 2.04", "H1–H(l) 2.17", "H1–H(l) 2.33"], "structure_Å": "H1 0.00 0.00 0.83; Si(s) 0.56 0.62 -0.79; Co(s) -0.95 -0.94 0.04; H(l) -1.93 -0.57 1.17; H(l) -0.62 -2.05 1.15; H(l) 2.05 -1.08 0.56"}, "notes": ["Some of the clean face's values are from a cell of another width."], "run_times": ["a search for a fragment's layers with the learned potential PET-MAD (165 atoms): 6,448 s on 16 vCPUs (Intel Xeon).", "anneals by molecular dynamics, and relaxations with a learned potential, and not DFT (152 atoms): 93 s on one shared H100.", "relaxations with a learned potential, and not DFT, 2 runs (152 to 153 atoms): 2 s each on one shared H100.", "rev-vdW-DF2 relaxation of a slab in our DFT code, 8 runs (152 to 153 atoms): 87 to 240 s each on 16 vCPUs (AMD EPYC, Intel Xeon).", "rev-vdW-DF2 single point on a slab in our DFT code, with a search for lower electronic states, 3 runs (152 to 153 atoms): 53 to 1,280 s each on 16 vCPUs (Intel Xeon).", "a search for a fragment's poses with the learned potential PET-MAD (129 atoms): 104 s on 16 vCPUs (Intel Xeon).", "a search for a fragment's poses among spectators with the learned potential PET-MAD (153 atoms): 502 s on 16 vCPUs (Intel Xeon).", "r²SCAN+rVV10 single point on a slab in our DFT code, with a search for lower electronic states, 2 runs (152 to 153 atoms): 215 to 292 s each on 16 vCPUs (AMD EPYC, Intel Xeon).", "optB88-vdW single point on a slab in our DFT code, with a search for lower electronic states, 2 runs (152 to 153 atoms): 44 to 62 s each on 16 vCPUs (AMD EPYC, Intel Xeon).", "RPBE single point on a slab in our DFT code, with a search for lower electronic states, 2 runs (152 to 153 atoms): 61 to 80 s each on 16 vCPUs (Intel Xeon).", "rev-vdW-DF2 force constants of an adsorbate by finite differences in our DFT code (153 atoms): 158 s on 16 vCPUs (AMD EPYC)."]}